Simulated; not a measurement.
{"formula": "YCuS2", "space_group": "P2/m", "property": "electric field gradients and quadrupole couplings", "method": {"name": "r²SCAN", "program": "dft", "known_error": "In our tests on 74 crystals, 83 quadrupole couplings of various elements lay typically 10% from the measured ones, and within 25% four times in five, though small ones can be far off."}, "notes": ["The gradients are for atoms at rest. Vzz is the tensor's principal value of largest size. A coupling is the size of eQVzz/h, for the isotope's tabulated quadrupole moment Q (Stone, IAEA, INDC(NDS)-0833, 2021). A site's number counts its element's sites in the structure's order.", "The remaining notes are on the crystal's structure and ground state.", "r²SCAN puts Cu's and Ag's filled d levels too high, so such a compound's gap is typically 0.6 to 1.1 eV too narrow, and can close."], "caution": "Some of these results are doubtful; see the notes after them.", "values": {"sites": {"Y1": {"Vzz_1e21_V_per_m2": 1.61, "asymmetry": 0.25}, "Y2": {"Vzz_1e21_V_per_m2": -0.79, "asymmetry": 0.32}, "Cu": {"Vzz_1e21_V_per_m2": 1.08, "asymmetry": 0.34, "Vzz_axis": "at 82° to its shortest bond (to S)", "isotope": "63Cu", "quadrupole_coupling_size_MHz": 5.75, "highest_NQR_line_MHz": 2.93}, "S1": {"Vzz_1e21_V_per_m2": -4.94, "asymmetry": 0.97, "isotope": "33S", "quadrupole_coupling_size_MHz": 8.29, "highest_NQR_line_MHz": 4.75}, "S2": {"Vzz_1e21_V_per_m2": -5.18, "asymmetry": 0.95, "isotope": "33S", "quadrupole_coupling_size_MHz": 8.69, "highest_NQR_line_MHz": 4.96}}}, "structure": {"cell": {"a": 6.16, "b": 3.905, "c": 6.794, "beta": 90.45}, "sites": [["Y", "1a", 0, 0, 0], ["Y", "1f", 0, 0.5, 0.5], ["Cu", "2m", 0.3752, 0, 0.327], ["S", "2m", 0.2502, 0, 0.6645], ["S", "2n", 0.2521, 0.5, 0.1719]], "relaxed_in": "r²SCAN", "starting_structure": "a calculated one from the Alexandria database"}, "ground_state": {"method": "r²SCAN", "program": "dft", "energy_above_hull_meV_per_atom": 7, "magnetic_order": "none"}, "notes_on_the_results": {"notes": ["By Löwdin's projections, Cu's d orbitals hold 9.78 electrons, and dxy + dx²−y² − (dxz + dyz)/2 − dz² is −0.01, with z along the axis of Vzz. These counts move charge from anions to cations, so they compare only between sites with like neighbours, and to about 0.03 electron. A positive imbalance makes Vzz more positive, but uneven p orbitals, which aren't counted, often outweigh it.", "Where the asymmetry is near 1, Vzz's sign and axis say little.", "The remaining notes are on the crystal's structure and ground state.", "The crystal lies 7 meV per atom above another structure of this formula, one from the Materials Project in space group Pnma."]}, "run_times": {"this_property": ["r²SCAN single point with electric field gradients (8 atoms, 216 k-points): 14 s on 4 vCPUs (AMD EPYC).", "r²SCAN single point (8 atoms, 216 k-points): 15 s on 4 vCPUs (AMD EPYC).", "Together these used 1.9 vCPU-minutes."]}}